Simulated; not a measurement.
{"formula": "SrLa2Pd", "space_group": "Cmcm", "property": "a calculation that gave no result", "of": {"calculation": "magnetocrystalline anisotropy", "settings": {"functional": "r2SCAN", "self-consistent": false}}, "method": {"name": "magnetocrystalline anisotropy, for the crystal as relaxed in r²SCAN", "program": "dft"}, "notes": ["The remaining notes are on the crystal's structure and ground state.", "r²SCAN can give a metal moments that are too large, or that the real one lacks, and can choose the wrong order."], "structure": {"cell": {"a": 4.104, "b": 13.144, "c": 10.413}, "sites": [["Sr", "4c", 0, 0.0771, 0.25], ["La", "8f", 0, 0.3522, 0.068], ["Pd", "4c", 0, 0.7758, 0.25]], "relaxed_in": "r²SCAN", "starting_structure": "a calculated one from the Alexandria database"}, "ground_state": {"method": "r²SCAN", "program": "dft", "energy_above_hull_meV_per_atom": 89, "magnetic_order": "ferromagnetic", "kind_of_order_is_decided_in_this_method": false}, "notes_on_the_results": {"notes": ["The anisotropy is not settled, since the spins' response to spin–orbit coupling could not be solved."]}, "run_times": {"this_calculation": ["r²SCAN single point with force-theorem magnetic anisotropy, stopped by an error (8 atoms, 144 k-points, spin-polarised): 31 s on 16 vCPUs (AMD EPYC)."]}}